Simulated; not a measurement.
{"formula": "CaLa2Te4", "space_group": "P2/m", "property": "band gap", "method": {"name": "HSE06, without phonons or spin–orbit coupling, but for the values that name the coupling", "program": "dft", "known_error": "In our tests on 150 semiconductors to which it gave 1 to 4 eV, HSE06 missed the measured gap by 0.3 eV on average, and was up to about 1 eV too narrow in ionic ones."}, "notes": ["The change that spin–orbit coupling makes to the gap is from HSE06 made self-consistent with it.", "In our tests on 16 gaps under 4 eV, HSE06 with the coupling was 0.2 eV narrower than measured on average, and it can be 1 eV narrower in an ionic crystal."], "structure": {"cell": {"a": 7.694, "b": 4.597, "c": 7.882, "beta": 108.81}, "sites": [["Ca", "1a", 0, 0, 0], ["La", "1e", 0.5, 0.5, 0], ["La", "1g", 0.5, 0, 0.5], ["Te", "2m", 0.2511, 0, 0.753], ["Te", "2n", 0.2413, 0.5, 0.2538]], "relaxed_in": "r²SCAN+rVV10", "starting_structure": "a guess, made by putting other elements into another crystal's structure, and relaxing or resizing it with learned potentials"}, "values": {"band_gap_eV": 1.34, "gap_type": "direct", "valence_top_at": "Γ", "conduction_bottom_at": "Γ", "least_direct_gap_eV": 1.34, "band_gap_with_spin_orbit_eV": 1.09, "least_direct_gap_with_spin_orbit_eV": 1.09}, "ground_state": {"method": "r²SCAN+rVV10", "program": "dft", "energy_above_hull_meV_per_atom": 90, "band_gap_eV": 1.1, "band_gap_with_spin_orbit_eV": 0.88, "magnetic_order": "none"}, "notes_on_the_results": {"notes": ["The remaining notes are on the crystal's structure and ground state.", "Another structure of this formula, one from the Materials Project in space group I-42d, lies 71 meV per atom below the crystal."]}, "run_times": {"this_property": ["HSE06 single point with band energies (7 atoms, 54 k-points, bands at 6 k-points): 16 s on 16 vCPUs (AMD EPYC).", "HSE06 single point (7 atoms, 18 k-points): 10 s on 16 vCPUs (AMD EPYC).", "HSE06+SOC single point (7 atoms, 18 k-points): 39 s on 16 vCPUs (AMD EPYC).", "Together these used 17 vCPU-minutes."]}}